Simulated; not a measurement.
{"formula": "PbBi2Nb2O9", "space_group": "Cmc2_1", "property": "infrared spectrum", "method": {"name": "r²SCAN, from the harmonic vibrations at Γ and the Born charges", "program": "dft", "known_error": "In our tests of r²SCAN on 200 measured infrared and Raman lines of 41 crystals, half of the frequencies were within 1.6% and nine in ten within 7%, soft ones worst, but no intensity was compared with a measurement."}, "notes": ["By symmetry, the optical modes are 20A2, seen in Raman spectra alone; and 21A1 + 19B1 + 21B2, seen in both Raman and infrared spectra.", "Only a few kinds of bond are examined in naming a mode's motion, so it may also stretch others.", "The lines are at their harmonic, transverse frequencies. Stability away from Γ wasn't calculated. Intensities are areas, averaged over directions and for a mole of the formula as it's written. A relative one has the largest as 100, and is null where symmetry forbids the line. Brackets give the direction of the field that is absorbed. Only the main shares of the kinetic energy are given.", "r²SCAN can greatly overstate the polar distortion of a salt of Pb or Bi, and the frequencies and the static permittivity may then be well off.", "The values leave out spin–orbit coupling."], "values": {"infrared_active_lines": 61, "strongest_line_cm-1": 552, "its_intensity_km_per_mol": 2948, "total_intensity_km_per_mol": 23441, "highest_polar_longitudinal_frequency_cm-1": 883, "lines": [{"frequency_cm-1": 39, "symmetry": "B2 (∥ b)", "relative_intensity": 0, "raman_active": true, "kinetic_energy": "Bi 49%, Pb 36%"}, {"frequency_cm-1": 42, "symmetry": "B1 (∥ a)", "relative_intensity": 24, "raman_active": true, "kinetic_energy": "Bi 58%, O 21%"}, {"frequency_cm-1": 44, "symmetry": "A2", "relative_intensity": null, "raman_active": true, "kinetic_energy": "Bi 87%"}, {"frequency_cm-1": 46, "symmetry": "A1 (∥ c)", "relative_intensity": 2, "raman_active": true, "kinetic_energy": "Bi 65%, Pb 20%"}, {"frequency_cm-1": 59, "symmetry": "A1 (∥ c)", "relative_intensity": 2, "raman_active": true, "kinetic_energy": "Pb 45%, Bi 42%"}, {"frequency_cm-1": 69, "symmetry": "A1 (∥ c)", "relative_intensity": 0, "raman_active": true, "kinetic_energy": "Pb 79%, Bi 16%"}, {"frequency_cm-1": 70, "symmetry": "A2", "relative_intensity": null, "raman_active": true, "kinetic_energy": "Pb 98%"}, {"frequency_cm-1": 72, "symmetry": "B1 (∥ a)", "relative_intensity": 0, "raman_active": true, "kinetic_energy": "Bi 82%"}, {"frequency_cm-1": 75, "symmetry": "B2 (∥ b)", "relative_intensity": 26, "raman_active": true, "kinetic_energy": "Pb 39%, O 29%, Nb 20%"}, {"frequency_cm-1": 82, "symmetry": "B2 (∥ b)", "relative_intensity": 0, "raman_active": true, "kinetic_energy": "Pb 74%, Bi 19%"}, {"frequency_cm-1": 86, "symmetry": "A2", "relative_intensity": null, "raman_active": true, "kinetic_energy": "Bi 98%"}, {"frequency_cm-1": 87, "symmetry": "B2 (∥ b)", "relative_intensity": 0, "raman_active": true, "kinetic_energy": "Bi 66%, Pb 22%"}, {"frequency_cm-1": 93, "symmetry": "B1 (∥ a)", "relative_intensity": 0, "raman_active": true, "kinetic_energy": "O 89%"}, {"frequency_cm-1": 94, "symmetry": "A1 (∥ c)", "relative_intensity": 0, "raman_active": true, "kinetic_energy": "O 97%"}, {"frequency_cm-1": 100, "symmetry": "A2", "relative_intensity": null, "raman_active": true, "kinetic_energy": "Bi 63%, Nb 25%"}, {"frequency_cm-1": 106, "symmetry": "A1 (∥ c)", "relative_intensity": 6, "raman_active": true, "kinetic_energy": "Nb 36%, Pb 23%, O 22%"}, {"frequency_cm-1": 107, "symmetry": "A2", "relative_intensity": null, "raman_active": true, "kinetic_energy": "Nb 47%, Bi 33%, O 19%"}, {"frequency_cm-1": 113, "symmetry": "B1 (∥ a)", "relative_intensity": 19, "raman_active": true, "kinetic_energy": "O 41%, Nb 36%, Pb 18%"}, {"frequency_cm-1": 120, "symmetry": "B1 (∥ a)", "relative_intensity": 2, "raman_active": true, "kinetic_energy": "Nb 41%, Pb 29%, O 19%"}, {"frequency_cm-1": 121, "symmetry": "A1 (∥ c)", "relative_intensity": 7, "raman_active": true, "kinetic_energy": "Bi 55%, O 37%"}, {"frequency_cm-1": 139, "symmetry": "B1 (∥ a)", "relative_intensity": 0, "raman_active": true, "kinetic_energy": "Bi 64%, O 18%"}, {"frequency_cm-1": 139, "symmetry": "A1 (∥ c)", "relative_intensity": 0, "raman_active": true, "kinetic_energy": "O 78%"}, {"frequency_cm-1": 143, "symmetry": "B2 (∥ b)", "relative_intensity": 2, "raman_active": true, "kinetic_energy": "O 61%, Bi 35%"}, {"frequency_cm-1": 148, "symmetry": "A2", "relative_intensity": null, "raman_active": true, "kinetic_energy": "Nb 59%, O 30%"}, {"frequency_cm-1": 152, "symmetry": "B1 (∥ a)", "relative_intensity": 9, "raman_active": true, "kinetic_energy": "O 76%"}, {"frequency_cm-1": 153, "symmetry": "B2 (∥ b)", "relative_intensity": 2, "raman_active": true, "kinetic_energy": "Bi 61%, O 39%"}, {"frequency_cm-1": 165, "symmetry": "A1 (∥ c)", "relative_intensity": 0, "raman_active": true, "kinetic_energy": "O 46%, Nb 44%"}, {"frequency_cm-1": 200, "symmetry": "A2", "relative_intensity": null, "raman_active": true, "kinetic_energy": "O 74%, Nb 25%"}, {"frequency_cm-1": 204, "symmetry": "A1 (∥ c)", "relative_intensity": 0, "raman_active": true, "kinetic_energy": "O 67%, Bi 33%"}, {"frequency_cm-1": 210, "symmetry": "B2 (∥ b)", "relative_intensity": 37, "raman_active": true, "kinetic_energy": "O 90%"}, {"frequency_cm-1": 214, "symmetry": "B2 (∥ b)", "relative_intensity": 69, "raman_active": true, "kinetic_energy": "O 54%, Nb 44%"}, {"frequency_cm-1": 227, "symmetry": "B1 (∥ a)", "relative_intensity": 47, "raman_active": true, "kinetic_energy": "O 78%, Nb 20%"}, {"frequency_cm-1": 228, "symmetry": "A1 (∥ c)", "relative_intensity": 43, "raman_active": true, "kinetic_energy": "O 71%, Nb 26%"}, {"frequency_cm-1": 229, "symmetry": "B2 (∥ b)", "relative_intensity": 16, "raman_active": true, "kinetic_energy": "O 76%, Nb 19%"}, {"frequency_cm-1": 233, "symmetry": "B2 (∥ b)", "relative_intensity": 24, "raman_active": true, "kinetic_energy": "O 53%, Nb 44%"}, {"frequency_cm-1": 236, "symmetry": "A2", "relative_intensity": null, "raman_active": true, "kinetic_energy": "O 93%"}, {"frequency_cm-1": 243, "symmetry": "B2 (∥ b)", "relative_intensity": 0, "raman_active": true, "kinetic_energy": "O 76%, Nb 23%"}, {"frequency_cm-1": 251, "symmetry": "A2", "relative_intensity": null, "raman_active": true, "kinetic_energy": "O 82%, Nb 17%"}, {"frequency_cm-1": 252, "symmetry": "A1 (∥ c)", "relative_intensity": 18, "raman_active": true, "kinetic_energy": "O 84%"}, {"frequency_cm-1": 257, "symmetry": "A1 (∥ c)", "relative_intensity": 77, "raman_active": true, "kinetic_energy": "O 71%, Nb 29%"}, {"frequency_cm-1": 261, "symmetry": "A2", "relative_intensity": null, "raman_active": true, "kinetic_energy": "O 95%"}, {"frequency_cm-1": 265, "symmetry": "B1 (∥ a)", "relative_intensity": 2, "raman_active": true, "kinetic_energy": "O 83%, Nb 16%"}, {"frequency_cm-1": 276, "symmetry": "B1 (∥ a)", "relative_intensity": 5, "raman_active": true, "kinetic_energy": "O 85%"}, {"frequency_cm-1": 285, "symmetry": "B1 (∥ a)", "relative_intensity": 0, "raman_active": true, "kinetic_energy": "Nb 62%, O 37%"}, {"frequency_cm-1": 291, "symmetry": "B2 (∥ b)", "relative_intensity": 0, "raman_active": true, "kinetic_energy": "O 79%, Nb 21%"}, {"frequency_cm-1": 298, "symmetry": "A2", "relative_intensity": null, "raman_active": true, "kinetic_energy": "O 98%"}, {"frequency_cm-1": 306, "symmetry": "A1 (∥ c)", "relative_intensity": 0, "raman_active": true, "kinetic_energy": "O 53%, Nb 44%"}, {"frequency_cm-1": 309, "symmetry": "B2 (∥ b)", "relative_intensity": 1, "raman_active": true, "kinetic_energy": "O 97%"}, {"frequency_cm-1": 309, "symmetry": "A2", "relative_intensity": null, "raman_active": true, "kinetic_energy": "Nb 70%, O 29%"}, {"frequency_cm-1": 317, "symmetry": "A1 (∥ c)", "relative_intensity": 3, "raman_active": true, "kinetic_energy": "O 95%"}, {"frequency_cm-1": 333, "symmetry": "B1 (∥ a)", "relative_intensity": 47, "raman_active": true, "kinetic_energy": "O 75%, Nb 23%"}, {"frequency_cm-1": 346, "symmetry": "A1 (∥ c)", "relative_intensity": 4, "raman_active": true, "kinetic_energy": "O 96%"}, {"frequency_cm-1": 348, "symmetry": "A2", "relative_intensity": null, "raman_active": true, "kinetic_energy": "O 98%"}, {"frequency_cm-1": 349, "symmetry": "B1 (∥ a)", "relative_intensity": 2, "raman_active": true, "kinetic_energy": "O 97%"}, {"frequency_cm-1": 356, "symmetry": "B2 (∥ b)", "relative_intensity": 0, "raman_active": true, "kinetic_energy": "Nb 56%, O 42%"}, {"frequency_cm-1": 372, "symmetry": "A1 (∥ c)", "relative_intensity": 0, "raman_active": true, "kinetic_energy": "O 99%"}, {"frequency_cm-1": 381, "symmetry": "B2 (∥ b)", "relative_intensity": 0, "raman_active": true, "kinetic_energy": "O 99%"}, {"frequency_cm-1": 381, "symmetry": "A2", "relative_intensity": null, "raman_active": true, "kinetic_energy": "O 100%"}, {"frequency_cm-1": 400, "symmetry": "B1 (∥ a)", "relative_intensity": 0, "raman_active": true, "kinetic_energy": "O 93%"}, {"frequency_cm-1": 417, "symmetry": "A1 (∥ c)", "relative_intensity": 2, "raman_active": true, "kinetic_energy": "O 85%"}, {"frequency_cm-1": 424, "symmetry": "B2 (∥ b)", "relative_intensity": 0, "raman_active": true, "kinetic_energy": "O 100%"}, {"frequency_cm-1": 424, "symmetry": "A1 (∥ c)", "relative_intensity": 1, "raman_active": true, "kinetic_energy": "O 95%"}, {"frequency_cm-1": 426, "symmetry": "A2", "relative_intensity": null, "raman_active": true, "kinetic_energy": "O 86%", "motion": "stretches Nb–O"}, {"frequency_cm-1": 431, "symmetry": "A2", "relative_intensity": null, "raman_active": true, "kinetic_energy": "O 99%"}, {"frequency_cm-1": 466, "symmetry": "B2 (∥ b)", "relative_intensity": 13, "raman_active": true, "kinetic_energy": "O 98%"}, {"frequency_cm-1": 469, "symmetry": "B1 (∥ a)", "relative_intensity": 57, "raman_active": true, "kinetic_energy": "O 98%", "motion": "stretches Nb–O"}, {"frequency_cm-1": 507, "symmetry": "B2 (∥ b)", "relative_intensity": 2, "raman_active": true, "kinetic_energy": "O 96%"}, {"frequency_cm-1": 539, "symmetry": "A2", "relative_intensity": null, "raman_active": true, "kinetic_energy": "O 97%", "motion": "stretches Nb–O"}, {"frequency_cm-1": 552, "symmetry": "B2 (∥ b)", "relative_intensity": 100, "raman_active": true, "kinetic_energy": "O 97%", "motion": "stretches Nb–O"}, {"frequency_cm-1": 553, "symmetry": "A2", "relative_intensity": null, "raman_active": true, "kinetic_energy": "O 95%"}, {"frequency_cm-1": 575, "symmetry": "B1 (∥ a)", "relative_intensity": 3, "raman_active": true, "kinetic_energy": "O 96%", "motion": "stretches Nb–O"}, {"frequency_cm-1": 601, "symmetry": "A1 (∥ c)", "relative_intensity": 80, "raman_active": true, "kinetic_energy": "O 96%", "motion": "stretches Nb–O"}, {"frequency_cm-1": 607, "symmetry": "B1 (∥ a)", "relative_intensity": 0, "raman_active": true, "kinetic_energy": "O 95%", "motion": "stretches Nb–O"}, {"frequency_cm-1": 631, "symmetry": "B2 (∥ b)", "relative_intensity": 4, "raman_active": true, "kinetic_energy": "O 85%", "motion": "stretches Nb–O"}, {"frequency_cm-1": 640, "symmetry": "A2", "relative_intensity": null, "raman_active": true, "kinetic_energy": "O 89%", "motion": "stretches Nb–O"}, {"frequency_cm-1": 648, "symmetry": "B1 (∥ a)", "relative_intensity": 2, "raman_active": true, "kinetic_energy": "O 84%, Nb 16%", "motion": "stretches Nb–O"}, {"frequency_cm-1": 651, "symmetry": "A1 (∥ c)", "relative_intensity": 0, "raman_active": true, "kinetic_energy": "O 85%, Nb 15%", "motion": "stretches Nb–O"}, {"frequency_cm-1": 727, "symmetry": "B1 (∥ a)", "relative_intensity": 27, "raman_active": true, "kinetic_energy": "O 95%", "motion": "stretches Nb–O"}, {"frequency_cm-1": 787, "symmetry": "A1 (∥ c)", "relative_intensity": 1, "raman_active": true, "kinetic_energy": "O 87%", "motion": "stretches Nb–O"}, {"frequency_cm-1": 881, "symmetry": "A2", "relative_intensity": null, "raman_active": true, "kinetic_energy": "O 99%", "motion": "stretches Nb–O"}, {"frequency_cm-1": 883, "symmetry": "B2 (∥ b)", "relative_intensity": 0, "raman_active": true, "kinetic_energy": "O 98%", "motion": "stretches Nb–O"}]}, "structure": {"cell": {"a": 24.987, "b": 5.599, "c": 5.64}, "sites": [["Pb", "4a", 0, 0.2457, 0], ["Bi", "8b", 0.2001, 0.2788, 0.062], ["Nb", "8b", 0.0848, 0.2496, 0.4782], ["O", "4a", 0, 0.2095, 0.4309], ["O", "8b", 0.071, 0.4879, 0.7079], ["O", "8b", 0.0858, 0.0204, 0.1792], ["O", "8b", 0.158, 0.3081, 0.4372], ["O", "8b", 0.2498, 0.0199, 0.2608]], "relaxed_in": "r²SCAN", "starting_structure": "a calculated one from the Materials Project"}, "ground_state": {"method": "r²SCAN", "program": "dft", "energy_above_hull_meV_per_atom": 0, "magnetic_order": "none"}, "notes_on_the_results": {"notes": ["The Born charges, as means over directions and each element's atoms, are 3.54 for Pb, 4.57 for Bi, 7.32 for Nb and −3.03 for O. A line's dipole needn't follow from the mean Born charges, since their principal values run from −6.01 to −1.34 for O.", "The remaining notes are on the crystal's structure and ground state.", "Without spin–orbit coupling, a wide gap in r²SCAN of an oxide of Bi is typically within about 10% of the measured edge of absorption."]}, "run_times": {"this_property": ["r²SCAN DFPT Γ-point phonons, permittivity and Born charges with their ground state (28 atoms, 36 k-points, further k-points of its own for the field's response): 9 s on one H100 GPU.", "r²SCAN DFPT Γ-point phonons with their ground state (28 atoms, 100 k-points): 3.3 min on 16 vCPUs (AMD EPYC).", "Together these used 53 vCPU-minutes and 9 s of an H100."]}}